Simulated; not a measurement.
{"formula": "Fe6NiPd5", "space_group": "Immm", "property": "plasma frequency and Fermi velocity", "method": {"name": "r²SCAN", "program": "The DFT code and BoltzTraP2 26.3.1", "known_error": "In our tests on 28 metals, its plasma frequencies missed the measured ones by 13% in the median and were mostly too high, most of all in the magnets Fe and FeSn, at 1.7 and 2.6 times the measured."}, "notes": ["BoltzTraP2 interpolated the bands from 1513 irreducible k-points. The sums over the Fermi surface are at 300 K, without spin–orbit coupling. The plasma frequency is Drude's, unscreened. All electrons are taken to have one mean free path λ, which isn't calculated. Correlations that make electrons heavier are left out.", "These are the figures of the magnetic order that is given, and can change much with that order.", "The remaining notes are on the crystal's structure and ground state.", "r²SCAN puts the magnetic metals Cr, Fe and Co too low in energy beside many of their compounds, so one that has been made can seem unstable, most of all where that element is among its competing phases.", "r²SCAN can give a metal moments that are too large, or that the real one lacks, and can choose the wrong order."], "values": {"plasma_frequency_eV": 6.09, "rms_fermi_velocity_1e5_m_per_s": 5.62, "resistivity_times_mean_free_path_1e-16_ohm_m2": 9.4, "lowest_plasma_frequency_eV": 6.04, "highest_plasma_frequency_eV": 6.19, "resistivity_times_mean_free_path_along_best_axis_1e-16_ohm_m2": 8.98, "resistivity_times_mean_free_path_along_worst_axis_1e-16_ohm_m2": 10.3, "spin_polarisation_of_current_percent": 50}, "structure": {"cell": {"a": 3.771, "b": 7.458, "c": 11.333}, "sites": [["Fe", "4g", 0, 0.2448, 0], ["Fe", "8l", 0, 0.2534, 0.3368], ["Ni", "2b", 0, 0.5, 0.5], ["Pd", "2c", 0.5, 0.5, 0], ["Pd", "4i", 0, 0, 0.1621], ["Pd", "4j", 0.5, 0, 0.3321]], "relaxed_in": "r²SCAN", "starting_structure": "a calculated one from the Alexandria database"}, "ground_state": {"method": "r²SCAN", "program": "dft", "energy_above_hull_meV_per_atom": 21, "magnetic_order": "ferromagnetic"}, "notes_on_the_results": {"notes": ["The plasma frequency is 6.19 eV along c, 6.05 along a and 6.04 along b, with a root mean square of 6.09.", "The resistivity times λ is 8.98 × 10⁻¹⁶ Ω m² along c, 9.01 along a and 10.3 along b, with a harmonic mean of 9.40.", "The mean plasma frequency is 5.29 eV for the majority spin and 3.03 eV for the minority spin, which add in squares. In these sums the two spins have 0.14 and 0.46 states per eV and atom, with root-mean-square velocities of 10.1 and 3.20 × 10⁵ m/s. With one relaxation time, the current's spin polarisation is 50%, in favour of the majority spin."]}, "run_times": {"this_property": ["r²SCAN single point with band energies, 15 runs (12 atoms, 540 k-points, spin-polarised): from 28 s (bands at 78 k-points) to 56 s (bands at 303 k-points) on 16 vCPUs (AMD EPYC), summing to 10 min.", "BoltzTraP2, band interpolation and Boltzmann transport, 4 runs (12 atoms, 17 bands): from 30 s (78 irreducible k-points) to 54 s (1,513 irreducible k-points) on 4 vCPUs (AMD EPYC), summing to 2.6 min.", "Together these used 2.8 vCPU-hours."]}}